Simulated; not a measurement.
{"formula": "AuRu(SO4)2", "space_group": "P-1", "property": "orbital make-up of the electronic states", "method": {"name": "r²SCAN, with Löwdin's projections of the states", "program": "our DFT code", "known_error": "In our tests on 61 crystals, our DFT code and VASP agreed within 0.05 eV on a centre and 1 point on a share nine times in ten, but another choice of orbitals often changes a share by 10 to 60% of itself, and typically moves a centre by 0.1 eV, or by 0.3 for an early metal's d and 0.7 for a metal's p."}, "notes": ["Our DFT code projects the states on free atoms' orbitals, made orthogonal by Löwdin's method, and our own script averages over energy, so counts and shares are approximate.", "A shell's centre is the mean energy of the middle 80% of its filled states, over all its element's atoms, and its marks are the means around their 10% and 90% points. Its count includes its share of the bonds, so a formally empty shell has one too.", "What a shell has below the lowest energy that is counted, as in the 2s bands of N, O and F, is left out, so its count can be short.", "Energies are from the valence-band top, and states are counted down to −12 eV. A shell may have gaps between its marks, so its centre is a mean and needn't be a level. Weight in a distant band can pull a mark far out, and the centre too.", "The shares of the highest filled and the lowest empty state are means over any states that are degenerate with them. Those within 0.3 eV can differ, since a flatter band nearby can outweigh that state.", "The rest of the states lies in shells that aren't named, such as most elements' outer s, or in no orbital, as between the atoms. Most metals' empty p shells aren't projected on, so their neighbours' counts and shares take in part of that weight.", "These states are calculated without spin–orbit coupling, which would split Au 5d.", "The remaining notes are on the crystal's structure and ground state.", "The magnetic orders were compared without spin–orbit coupling, which is strong on Ru, and can change which is lowest.", "r²SCAN can choose the wrong magnetic order, or give one to a crystal that really has none."], "caution": "The crystal's structure or ground state is in some doubt; see the notes after the results.", "values": {"filled_shells": {"Au 5d": {"electrons_per_atom": 9.6, "centre_eV": -1.77, "lower_mark_eV": -4.1, "upper_mark_eV": -1.1}, "Ru 4d": {"electrons_per_atom": 6.2, "centre_eV": -2.3, "lower_mark_eV": -7.9, "upper_mark_eV": -0.2}, "S 3p": {"electrons_per_atom": 1.2, "centre_eV": -8.46, "lower_mark_eV": -9.5, "upper_mark_eV": -4.6}, "O 2p": {"electrons_per_atom": 4.8, "centre_eV": -5.3, "lower_mark_eV": -9.4, "upper_mark_eV": -2.5}}, "shares_within_0.3_eV_of_the_valence_band_top_percent": {"Ru 4d": 70, "O 2p": 24, "Au 5d": 2, "S 3p": 1, "the rest": 3}, "shares_within_0.3_eV_of_the_conduction_band_bottom_percent": {"Ru 4d": 77, "O 2p": 19, "S 3p": 1, "the rest": 2}, "shares_of_the_highest_filled_state_percent": {"Ru 4d": 68, "O 2p": 30, "Au 5d": 1, "the rest": 2}, "shares_of_the_lowest_empty_state_percent": {"Ru 4d": 78, "O 2p": 18, "S 3p": 2, "the rest": 2}}, "structure": {"cell": {"a": 4.834, "b": 4.847, "c": 7.838, "alpha": 89.29, "beta": 83.95, "gamma": 65.1}, "sites": [["Au", "1a", 0, 0, 0], ["Ru", "1g", 0, 0.5, 0.5], ["S", "2i", 0.4021, 0.8512, 0.3053], ["O", "2i", 0.2562, 0.748, 0.4498], ["O", "2i", 0.2586, 0.2806, 0.6883], ["O", "2i", 0.287, 0.1898, 0.3173], ["O", "2i", 0.3605, 0.7591, 0.1345]], "relaxed_in": "r²SCAN", "starting_structure": "a calculated one from the Alexandria database"}, "ground_state": {"method": "r²SCAN", "program": "our DFT code", "energy_above_hull_meV_per_atom": 33, "magnetic_order": "antiferromagnetic"}, "notes_on_the_results": {"notes": ["The remaining notes are on the crystal's structure and ground state.", "The crystal's relaxation began in space group C2/m with 12 atoms in the primitive cell, and didn't keep that symmetry.", "Without a U, the gap in r²SCAN of a compound with moments on an open d shell can be several times too narrow."]}, "run_times": {"this_property": ["Our DFT code, r²SCAN single point with density of states (24 atoms, 96 k-points, 588-point k-mesh for the density of states, spin-polarised): 2.1 min on 16 vCPUs (AMD EPYC)."]}}